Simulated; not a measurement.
{"formula": "K3Cd2ZnF9", "space_group": "P-3m1", "property": "effective masses", "method": {"name": "r²SCAN without spin–orbit coupling or phonons, as the bare bands' conductivity masses, averaged over each edge's carriers at 300 K", "program": "The DFT code and BoltzTraP2 26.3.1", "known_error": "In our tests against HSE06 with spin–orbit coupling, r²SCAN's mean masses were 8% off for the electrons of 12 semiconductors and 13% off for the holes of nine, which were mostly too light."}, "notes": ["A carrier's mass is the harmonic mean over directions.", "The distance to the next band is the least at one k-point, among the states within 0.1 eV of the edge.", "The remaining notes are on the crystal's structure and ground state.", "The gap of a halide in r²SCAN is typically 25 to 35% too narrow, by our tests."], "values": {"electron_mass_mₑ": 0.48, "electron_density_of_states_mass_mₑ": 0.47, "effective_density_of_conduction_states_at_300_K_per_cm3": 8.2e+18, "conduction_bottom_at": "Γ", "distance_to_the_next_conduction_band_eV": 2.82, "hole_mass_mₑ": 1.2, "hole_masses_by_direction_mₑ": {"in the ab plane": 1.2, "along c": 1.2}, "hole_density_of_states_mass_mₑ": 7.6, "effective_density_of_valence_states_at_300_K_per_cm3": 5.2e+20, "valence_top_at": "A", "distance_to_the_next_valence_band_eV": 0.0}, "structure": {"cell": {"a": 6.029, "c": 7.404}, "sites": [["K", "1a", 0, 0, 0], ["K", "2d", "1/3", "2/3", 0.3328], ["Cd", "2d", "1/3", "2/3", 0.8209], ["Zn", "1b", 0, 0, 0.5], ["F", "3e", 0.5, 0, 0], ["F", "6i", 0.1585, 0.8415, 0.6558]], "relaxed_in": "r²SCAN", "starting_structure": "a calculated one from the Alexandria database"}, "ground_state": {"method": "r²SCAN", "program": "dft", "energy_above_hull_meV_per_atom": 18, "magnetic_order": "none"}, "notes_on_the_results": {"notes": ["Two bands meet at the valence top, to within 5 meV."]}, "run_times": {"this_property": ["r²SCAN single point with band energies (15 atoms, 36 k-points, bands at 38 k-points): 16 s on 4 vCPUs (Intel Xeon).", "r²SCAN single point with band energies, 5 runs (15 atoms, 36 k-points): from 14 s to 32 s (both of those: bands at 320 k-points) on 16 vCPUs (Intel Xeon), summing to 1.9 min.", "BoltzTraP2, band interpolation and Boltzmann transport (15 atoms, 3 bands, 590 irreducible k-points): 25 s on 4 vCPUs (AMD EPYC).", "Together these used 34 vCPU-minutes."]}}